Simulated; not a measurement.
{"property": "formation energy and charge levels of a defect in a 2D semiconductor or insulator", "host": "monolayer MoSe₂ (2H)", "formula": "MoSe2", "defect": "an adatom of Ge", "symbol": "Ge_ad", "series": ["Adatoms on monolayer MoSe₂, with what is put in changing", "Monolayers with Ge as an adatom, with the host changing"], "method": "Plane-wave PAW DFT in our DFT code, on a free-standing monolayer that repeats only in its plane, with no symmetry and no vibrations. r²SCAN+rVV10 made 90 rough relaxations in a cell of 48 sites at one k-point, from different sites, remade bonds, random moves and net spins, and from the lowest neutral shapes among 120 relaxations in the learned potential PET-MAD and in another. r²SCAN+rVV10 relaxed the lowest few at each charge in the main cell of 108 sites at Γ, and HSE06, which has no dispersion here, relaxed the lowest few of those, and each charge's shape at the next. r²SCAN+rVV10 also tried HSE06's lowest. rev-vdW-DF2 relaxed only r²SCAN+rVV10's lowest, or failing that HSE06's. Each of these three functionals has its own lattice, which is held. Forces were brought under 0.025 eV/Å. The charges from −2 to +2 were tried. The screened hybrid is a single point on HSE06's structure. It is r²SCAN with a share of exact exchange that follows the sheet's calculated screening, from 6% at short range to 100% at long range. Spin–orbit coupling is only in the values that name it, which are single points with any moment along the normal. Each listed charge's lowest state in the main cell was tested by our DFT code's search for lower electronic states. A charged cell is corrected to a lone defect by our own form of the dielectric-slab correction (after Komsa and others, Phys. Rev. X 4, 031044), with r²SCAN+rVV10's static polarisabilities and the far atoms' potentials.", "lab_check_and_known_error": "This kind missed its lab check for levels, sites and ionisation energies, and passed it for the type of doping. The levels were measured by tunnelling in Mo and W dichalcogenides on substrates, while these sheets are free, and are themselves uncertain by 0.1 to 0.35 eV. With spin–orbit shifts added, HSE06's one-electron levels missed 21 measured depths by 0.30 eV on average (14% of the gap, against a mark of 10%), mostly by being shallower, and ordered 87% of clearly different pairs rightly. Its charge transition levels missed 12 by 0.29 eV (15%), the screened hybrid's by 0.27 (14%), and both ordered only 55% rightly. HSE06 had the measured type of doping in 24 of 26 cases, and the site, shape or spin in 10 of 14, some of them measured on thicker crystals, and two hosts' ionisation energies missed by 3% on average. Before doubtful measurements were set aside those were 25 of 29, 10 of 15 and, for three hosts, 6%. No formation energy was checked against a measurement. In r²SCAN+rVV10, and mostly in Mo and W dichalcogenides, a cell about twice as large moved formation energies and levels by 0.02 eV on average (under 1% of the mean energy or gap), though a shallow carrier's can move by 0.2. In that functional VASP repeated 49 formation energies to 0.02 eV on average (0.7% of their mean size), and 99 levels to under 0.01 eV (0.3% of the gap). In 59 cases from across this kind, a search with three times the starts found an HSE06 state that was over 0.1 eV lower (4% of a typical gap) at 10 of 195 charges, by up to 0.85 eV, though at none in a Mo or W dichalcogenide.", "definitions": "A defect counts as named while its guests stay near their sites and no other atom leaves its own by most of a bond. Other defects of the same atoms, such as swaps, weren't searched in full. Charge transition levels are thermodynamic, between the lowest shapes and spins found at each charge, and include the weakly screened energy of charging a sheet in vacuum. Of the band gaps, only the screened hybrid's and G₀W₀'s have that energy too, so a level just beyond another method's edge (a negative depth) can be inside a free sheet's gap. The screened hybrid's depths can be a few tenths of an eV too large, as its gap is mostly wider than G₀W₀'s and lacks spin–orbit coupling. A substrate or a dielectric would narrow the gap, and make donors and acceptors shallower. A carrier spreads over the cell if its mean weight on the outer half of the atoms is over 60% of that on all. A charge that is only such a carrier isn't counted, and a method that doesn't hold a charge has no value for its levels. A defect that is positive at mid-gap acts as a donor, and one that is negative as an acceptor, while a neutral one may still be a deep trap. There two charges are given where a level lies within 0.1 eV, and a neutral defect's spread carrier counts as given up. The screening length is 2π times the in-plane polarisability. One-electron levels are Kohn–Sham eigenvalues above that method's valence band, aligned by the far atoms with no charge correction. They're among the ten bands on either side of the last filled one, less those that spread over the cell. Without spin or spin–orbit coupling each holds two electrons. HSE06's solid reservoirs have r²SCAN+rVV10's cells, which are scaled to its own minimum unless they hold layers, chains or molecules. In a limit that is rich in one of the host's elements, the monolayer sets the other's, and no further compound is considered. A method in which the monolayer is unstable against its elements has no such limits. Heights count from the bent sheet, and nearest atoms are in Å from the defect's middle, with z along the normal. Moments are Hirshfeld's. A small v is a vacancy.", "notes": ["Ge_ad(-1) is counted, in r²SCAN+rVV10 and the runs that start from it, with another shape. There: One Ge lies 1.99 Å beyond the sheet's outer plane of atoms, bridging two atoms, with 2 Se at 2.50 and 2.52 Å.", "Ge_ad(-1) has opposed moments in HSE06, which favours them, so it may be a broken-symmetry stand-in for the true spin state. Its largest moment is 1.4 μB there, and 0.3 in r²SCAN+rVV10.", "In HSE06 the level to the charge -2 lies well inside the conduction band, and isn't listed."], "host_values": {"lattice_constants_Å": {"HSE06": [3.281], "r²SCAN+rVV10": [3.304], "rev-vdW-DF2": [3.304]}, "bonds_in_HSE06_Å": {"Mo–Se": [2.51]}, "band_gap_eV": {"HSE06": 1.98, "screened hybrid": 2.44, "r²SCAN+rVV10": 1.57, "rev-vdW-DF2": 1.49, "r²SCAN+rVV10 with spin–orbit coupling": 1.46, "G₀W₀ from r²SCAN, on HSE06's structure": 2.18}, "valence_band_from_the_vacuum_eV": {"HSE06": -5.72, "screened hybrid": -5.99, "r²SCAN+rVV10": -5.58, "rev-vdW-DF2": -5.53, "r²SCAN+rVV10 with spin–orbit coupling": -5.48}, "static_screening_length_in_r²SCAN+rVV10_Å": 49.5, "carriers_trapped_by_the_perfect_sheet": {"about": "In the same cells and methods, the sheet with no defect was searched for a pair of holes or of electrons that traps itself, from joined atoms and broken bonds, and in HSE06 for a single carrier, from a few distortions. A positive depth means that they are lower trapped than in the band, and a negative one that the state is metastable. No barrier to trapping was calculated, and none of this was checked against a measurement.", "states": [{"carriers": "an electron", "structure_in_HSE06": "No bond is made or broken. The largest moment is 0.53 μB, on Mo.", "transition": "(0/-1)", "below_the_conduction_band_eV": {"HSE06": -0.29, "screened hybrid": -0.07}}]}, "formation_energy_eV_per_formula_unit": {"HSE06": -2.31, "r²SCAN+rVV10": -2.05, "rev-vdW-DF2": -1.85}}, "formation_energy_when_neutral_eV": {"from diamond-structure Ge": {"HSE06": 2.86, "r²SCAN+rVV10": 2.82, "rev-vdW-DF2": 2.6}}, "energy_released_as_the_free_neutral_atom_joins_the_sheet_eV": {"HSE06": 0.87, "r²SCAN+rVV10": 1.24, "rev-vdW-DF2": 1.23}, "charge_with_the_Fermi_level_at_mid_gap": {"HSE06": "0", "screened hybrid": "0", "r²SCAN+rVV10": "0", "rev-vdW-DF2": "0"}, "charges_stable_within_the_gap": {"HSE06": [2, 1, 0], "screened hybrid": [2, 1, 0]}, "charge_transition_levels": [{"transition": "(+2/+1)", "from_the_vacuum_eV": {"HSE06": -5.5, "screened hybrid": -5.55, "r²SCAN+rVV10": -5.55, "rev-vdW-DF2": -5.58, "r²SCAN+rVV10 with spin–orbit coupling": -5.54}, "above_the_valence_band_eV": {"HSE06": 0.23, "screened hybrid": 0.43, "r²SCAN+rVV10": 0.03, "rev-vdW-DF2": -0.05, "r²SCAN+rVV10 with spin–orbit coupling": -0.06}, "below_the_conduction_band_eV": {"HSE06": 1.75, "screened hybrid": 2.0, "r²SCAN+rVV10": 1.54, "rev-vdW-DF2": 1.54, "r²SCAN+rVV10 with spin–orbit coupling": 1.53}}, {"transition": "(+1/0)", "from_the_vacuum_eV": {"HSE06": -4.86, "screened hybrid": -4.95, "r²SCAN+rVV10": -4.94, "rev-vdW-DF2": -4.93, "r²SCAN+rVV10 with spin–orbit coupling": -4.94}, "above_the_valence_band_eV": {"HSE06": 0.86, "screened hybrid": 1.04, "r²SCAN+rVV10": 0.64, "rev-vdW-DF2": 0.6, "r²SCAN+rVV10 with spin–orbit coupling": 0.54}, "below_the_conduction_band_eV": {"HSE06": 1.12, "screened hybrid": 1.4, "r²SCAN+rVV10": 0.93, "rev-vdW-DF2": 0.89, "r²SCAN+rVV10 with spin–orbit coupling": 0.92}}, {"transition": "(0/-1)", "caution": "Some of these results are doubtful; see the notes after them.", "from_the_vacuum_eV": {"HSE06": -3.53, "screened hybrid": -3.54, "r²SCAN+rVV10": -3.57, "rev-vdW-DF2": -3.81, "r²SCAN+rVV10 with spin–orbit coupling": -3.57}, "above_the_valence_band_eV": {"HSE06": 2.2, "screened hybrid": 2.45, "r²SCAN+rVV10": 2.01, "rev-vdW-DF2": 1.73, "r²SCAN+rVV10 with spin–orbit coupling": 1.91}, "below_the_conduction_band_eV": {"HSE06": -0.22, "screened hybrid": -0.01, "r²SCAN+rVV10": -0.44, "rev-vdW-DF2": -0.23, "r²SCAN+rVV10 with spin–orbit coupling": -0.45}, "notes_on_the_results": {"caution": ["In HSE06 and the screened hybrid the perfect sheet's own level for trapped electrons is deeper than this one or within 0.2 eV of it, so in this step the defect holds them little better, if at all. At the charge -1, r²SCAN+rVV10 has another shape or spin than HSE06, and rev-vdW-DF2 starts from that. At the charge -1 the carrier is lower when spread over the cell in r²SCAN+rVV10, where a higher state that holds it is counted."]}}], "agreement_of_the_methods": "HSE06, r²SCAN+rVV10 and rev-vdW-DF2 agree on the sign of the formation energy from the elements, and span 0.26 eV, or 9% of the largest. HSE06, screened hybrid, r²SCAN+rVV10 and rev-vdW-DF2 agree on its charge at mid-gap. From the vacuum, the 4 functionals' (+2/+1) levels span 0.08 eV, or 4% of HSE06's gap. From the vacuum, the 4 functionals' (+1/0) levels span 0.09 eV, or 5% of HSE06's gap. From the vacuum, the 4 functionals' (0/-1) levels span 0.28 eV, or 14% of HSE06's gap.", "states": [{"charge": 2, "method": "HSE06", "net_spin_μB": 0, "structure": "One Ge lies 1.52 Å beyond the sheet's outer plane of atoms, in line with a site of Mo along the normal, with 3 Se at 2.52 Å and 1 Mo at 3.07 Å.", "Bader_charges_e": ["Ge +0.87"], "one_electron_levels_in_the_gap_eV": {"HSE06": ["1.60 (×2): empty, 45% on Mo, 31% on Se, 23% on Ge", "1.78: empty, 80% on Mo, 18% on Se", "1.96 (×2): empty, 59% on Mo, 41% on Se"], "r²SCAN+rVV10 with spin–orbit coupling": ["1.06 (×2): empty", "1.13 (×2): empty", "1.27 (×2): empty", "1.41 (×4): empty"]}, "charge_correction_eV": 3.08, "nearest_atoms": ["Ge 0.00 0.00 3.26", "Se 0.00 2.03 1.77", "Se 1.76 -1.02 1.77", "Se -1.76 -1.02 1.77", "Mo 0.00 0.00 0.19"]}, {"charge": 1, "method": "HSE06", "net_spin_μB": 1, "structure": "One Ge lies 1.94 Å beyond the sheet's outer plane of atoms, bridging two atoms, with 2 Se at 2.56 Å.", "largest_moments_μB": ["Ge 0.68", "Mo 0.06"], "Bader_charges_e": ["Ge +0.60"], "one_electron_levels_in_the_gap_eV": {"HSE06": ["0.31: up, filled, 56% on Ge, 23% on Mo, 21% on Se", "1.64: up, empty, 49% on Mo, 26% on Se, 25% on Ge", "1.96: up, empty, 45% on Mo, 32% on Se, 23% on Ge", "1.69: down, empty, 41% on Mo, 31% on Se, 28% on Ge", "1.82: down, empty, 56% on Mo, 23% on Se, 20% on Ge"], "r²SCAN+rVV10 with spin–orbit coupling": ["0.29: filled", "1.16: empty", "1.22: empty", "1.32: empty", "1.46: empty"]}, "charge_correction_eV": 0.81, "nearest_atoms": ["Ge 0.00 0.00 3.63", "Se -1.03 -1.32 1.69", "Se 0.63 1.56 1.69", "Se 2.32 -1.34 1.68", "Se -2.67 1.54 1.68", "Mo 0.67 -0.38 0.05"]}, {"charge": 0, "method": "HSE06", "net_spin_μB": 2, "structure": "One Ge lies 2.43 Å beyond the sheet's outer plane of atoms, in line with a site of Se along the normal, with 1 Se at 2.45 Å.", "largest_moments_μB": ["Ge 1.38", "Mo 0.15", "Mo 0.15", "Mo 0.15", "Se 0.09"], "Bader_charges_e": ["Ge +0.19"], "one_electron_levels_in_the_gap_eV": {"HSE06": ["0.75 (×2): up, filled, 67% on Ge, 17% on Se, 16% on Mo"], "r²SCAN+rVV10 with spin–orbit coupling": ["0.55: filled", "0.64: filled"]}, "nearest_atoms": ["Ge 0.00 0.00 4.07", "Se 0.00 -0.01 1.62", "Se -1.64 2.84 1.65", "Se 1.65 2.84 1.65", "Se -3.28 0.00 1.65", "Se 3.29 0.00 1.65", "Se 1.64 -2.85 1.65", "Se -1.64 -2.85 1.65"], "next_states_found": [{"higher_by_eV": {"HSE06": 0.31}, "net_spin_μB": 0, "structure": "One Ge lies 1.94 Å beyond the sheet's outer plane of atoms, bridging two atoms, with 2 Se at 2.51 Å."}]}, {"charge": -1, "method": "HSE06", "net_spin_μB": 1, "structure": "One Ge lies 2.38 Å beyond the sheet's outer plane of atoms, in line with a site of Se along the normal, with 1 Se at 2.45 Å.", "largest_moments_μB": ["Ge 1.39", "Mo -0.43", "Mo -0.43", "Mo 0.23", "Mo 0.20", "Mo 0.06", "Mo 0.06"], "Bader_charges_e": ["Ge +0.09"], "one_electron_levels_in_the_gap_eV": {"HSE06": ["0.17: up, filled, 71% on Mo, 28% on Se", "0.94: up, filled, 67% on Ge, 16% on Mo, 16% on Se", "0.99: up, filled, 70% on Ge, 16% on Se, 14% on Mo", "1.36: down, filled, 67% on Mo, 30% on Se"], "r²SCAN+rVV10 with spin–orbit coupling": ["1.02: filled", "1.20: filled", "1.25: filled"]}, "charge_correction_eV": 0.77, "nearest_atoms": ["Ge 0.00 0.00 4.03", "Se 0.15 -0.08 1.59", "Se -3.16 -0.07 1.65", "Se -1.52 2.77 1.65", "Se -1.56 -2.93 1.69", "Se 1.76 2.82 1.69", "Se 1.75 -2.92 1.64", "Se 3.40 -0.06 1.64"], "next_states_found": [{"higher_by_eV": {"HSE06": 0.1}, "net_spin_μB": 1, "structure": "One Ge lies 1.99 Å beyond the sheet's outer plane of atoms, bridging two atoms, with 2 Se at 2.51 Å."}]}], "lowest_neutral_shapes_of_the_search": [{"method": "r²SCAN+rVV10, roughly, in the small cell", "above_the_lowest_eV": 0.0, "net_spin_μB": 2, "structure": "One Ge lies 2.40 Å beyond the sheet's outer plane of atoms, in line with a site of Se along the normal, with 1 Se at 2.43 Å."}, {"method": "r²SCAN+rVV10, roughly, in the small cell", "above_the_lowest_eV": 0.26, "net_spin_μB": 0, "structure": "One Ge lies 1.90 Å beyond the sheet's outer plane of atoms, bridging two atoms, with 2 Se at 2.49 Å."}], "run_times": ["r²SCAN+rVV10 single point in our DFT code (48 atoms): 16 s on 4 vCPUs (AMD EPYC).", "r²SCAN+rVV10 rough relaxations of the search, up to eight in turn, in our DFT code, 16 runs (49 atoms): 53 to 2,435 s each on 4 vCPUs (AMD EPYC 9755).", "relaxations with a learned potential, and not DFT (49 atoms): 4 s on one shared H100.", "relaxations with the learned potential PET-MAD, and not DFT (49 atoms): 102 s on 16 vCPUs (AMD EPYC).", "r²SCAN+rVV10 single point in our DFT code, 6 runs (108 to 109 atoms): 37 to 319 s each on 16 vCPUs (AMD EPYC, AMD EPYC 9755, Intel Xeon Platinum 8124M).", "r²SCAN+rVV10 relaxation in our DFT code, 11 runs (109 atoms): 93 to 750 s each on 16 vCPUs (AMD EPYC 9755, Intel Xeon 6975P-C, Intel Xeon Platinum 8375C).", "HSE06 single point in our DFT code (108 atoms): 18 s on one H200.", "HSE06 relaxation in our DFT code, 17 runs (109 atoms): 13 to 46 s each on one H100.", "HSE06 search for a lower electronic state in our DFT code, 6 runs (109 atoms): 38 to 256 s each on one H100.", "r²SCAN+rVV10 search for a lower electronic state in our DFT code, 5 runs (109 atoms): 305 to 2,954 s each on 16 vCPUs (AMD EPYC 9755, Intel Xeon 6975P-C).", "screened hybrid single point in our DFT code (108 atoms): 23 s on one H200.", "screened hybrid single point with a search for a lower electronic state in our DFT code, 5 runs (109 atoms): 44 to 129 s each on one H100.", "rev-vdW-DF2 single point in our DFT code (108 atoms): 30 s on 16 vCPUs (AMD EPYC).", "rev-vdW-DF2 relaxation with a search for a lower electronic state in our DFT code, 5 runs (109 atoms): 100 to 544 s each on 16 vCPUs (AMD EPYC 9755).", "r²SCAN+rVV10 spin–orbit single point in our DFT code (108 atoms): 14 s on one H200.", "r²SCAN+rVV10 spin–orbit single point with a search for a lower electronic state in our DFT code, 4 runs (109 atoms): 20 to 49 s each on one H100."]}